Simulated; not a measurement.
{"formula": "V3Ru", "space_group": "Fm-3m", "property": "optical response and colour of a metal", "method": {"name": "r²SCAN", "program": "dft", "known_error": "In our tests on 21 metals, its reflectance near 633 nm missed the measured one by 4 percentage points in the median, but by 19 to 28 in copper, TiN and AuAl₂, and in an earlier test by 38 in VN."}, "notes": ["The spectrum is that of independent particles, without local fields or spin–orbit coupling. The free electrons' damping isn't calculated, but taken as 0.1 eV. The transitions between bands are smeared by 0.1 eV, and their lifetimes, which would smooth peaks and dips, are left out.", "A reflectance is a flat surface's at normal incidence, and the colour is that of its mirror reflection in daylight. They and ε are means over polarisations. The film is free-standing and has that mean ε, and the sunlight is AM1.5G. The sphere is far smaller than the wavelength, and a value for a range is a mean over photon energy. The dip is the lowest clear local minimum from 390 to 750 nm, and its place is only rough.", "The lowest plasmon is taken as the first energy at which ε₁ rises through zero with an ε₂ under 2, or under 5 if that zero is sharp. The strongest peak of energy loss can lie far higher. Over 8 eV ε₁ often grazes zero, so the plasmon can be many eV wide, and another zero could have counted. Its energy hasn't been tested against measurement."], "caution": "The crystal's structure or ground state is in some doubt; see the notes after the results.", "structure": {"cell": {"a": 5.945}, "sites": [["V", "4a", 0, 0, 0], ["V", "8c", 0.25, 0.25, 0.25], ["Ru", "4b", 0.5, 0.5, 0.5]], "relaxed_in": "r²SCAN", "starting_structure": "a calculated one from the Materials Project"}, "values": {"unscreened_plasma_energy_of_free_electrons_eV": 5.9, "lowest_plasmon_eV": 10.65, "interband_onset_eV": null, "reflectance_percent": {"450 nm": 59, "550 nm": 62, "633 nm": 64, "650 nm": 64}, "permittivity_at_633_nm": {"ε1": -3.8, "ε2": 35}, "dip_in_reflectance": {"wavelength_nm": 440, "reflectance_percent": 58}, "interband_ε2": {"0.5 eV": 74, "0.75 eV": 70, "1 eV": 67, "1.25 eV": 47, "1.5 eV": 38, "2 eV": 34, "3 eV": 26, "5 eV": 12}, "plasmonic_quality_−ε1/ε2_at_633_nm": 0.11, "colour_CIELAB": {"L*": 83, "a*": 0, "b*": 3, "C*": 3}, "sunlight_absorbed_by_an_opaque_piece_percent": 33, "daylight_through_a_10_nm_film_percent": 13, "absorption_of_a_small_sphere_in_water_um2_per_um3": {"400 to 700 nm": 9.2, "700 to 1350 nm": 3.1}, "mean_interband_ε2_from_800_to_2500_nm": 60}, "ground_state": {"method": "r²SCAN", "program": "dft", "energy_above_hull_meV_per_atom": 18, "magnetic_order": "none"}, "notes_on_the_results": {"notes": ["With the transitions between bands, the lowest plasmon lies at 10.65 eV, where the mean ε₁ rises through zero and ε₂, with the free electrons' part, is 0.73.", "The mean ε₂ of the transitions between bands is already over 1 at 0.3 eV, the lowest energy that is looked at, so no onset is given. A clear window, in which it stays under 1 just above the plasmon, is looked for only where the plasmon lies under 5 eV.", "The absorption of a small sphere of it in water has no strong, clear peak between 0.5 and 5 eV, but rises to 34 μm² per μm³ by 5 eV. The sphere's plasmon needs ε₁ near −3.5 and a small ε₂.", "The remaining notes are on the crystal's structure and ground state.", "The crystal lies 18 meV per atom above another structure of this formula, one built by analogy with a form of Re₃Ru, in space group Immm."]}, "run_times": {"this_property": ["r²SCAN single point with independent-particle optics (4 atoms, 10×10×10 k-mesh, 66 bands, k·p interpolation between the k-points): 29 s on 4 vCPUs (Intel Xeon)."]}}